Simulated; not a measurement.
{"property": "core-level binding energies and their shifts (XPS)", "surface": "amorphous Si₂N₂O with 1.7 NH₂, 3.4 OH and 3.4 NH per nm²", "species": "O (oxygen atom), adsorbed whole. It is bonded to 1 N and 1 Si of the surface. Within the slab 1 Si–N bond opened.", "structure_from": "r²SCAN+rVV10 in our DFT code relaxed it, after a search with a learned potential. It's the lowest structure found in which the adsorbate stays whole, and its reactions, which may lead lower, weren't searched for. In that functional it lies at -3.46 eV from the clean slab and the free adsorbate.", "series": ["Core levels after adsorption of single atoms on amorphous Si₂N₂O with 1.7 NH₂, 3.4 OH and 3.4 NH per nm², changing the element", "Core levels after adsorption of OHx on amorphous Si₂N₂O with 1.7 NH₂, 3.4 OH and 3.4 NH per nm², changing the number of H"], "slab": "The slab was cut from a glass that learned NEP potentials quenched from the melt, and that r²SCAN+rVV10 relaxed to zero stress. Its lower part is held, and the cut bonds there are capped with H. The learned PET-MAD-S 1.6 annealed both the glass and the slab's top, and r²SCAN+rVV10 then chose among several forms. Here its cell has 38 N, 19 O, 35 Si and 24 H in all, on 1.18 nm², which makes 0.85 of the added species per nm². This is one patch of 1.2 nm² of one glass, whose sites differ from each other and from other patches'. Its top has tetrahedra that share an edge, which may be unusually reactive. The clean face is metastable, as a rearranged form of a slab of 115 atoms lies about 2.6 eV lower in r²SCAN+rVV10.", "definition": "A binding energy is the energy that takes one electron out of that atom's core shell, with the other electrons relaxed and the nuclei held, as in the main line of an X-ray photoelectron spectrum (XPS). It counts from the clean face's vacuum level, with the substrate's own lines held where they are on the clean face, as spectra are aligned in practice. A measured spectrum counts from the sample's Fermi level, and so lies several eV lower, so it's the distances between the lines here, the substrate's included, that compare with one. A shift is this line less the other, so that a positive one is a higher binding energy. Its initial-state part is the change in the depth of the shell's Kohn–Sham level without a hole, and its final-state part is the rest, which is negative where the hole is better screened. Satellites, multiplets and vibrations are left out.", "method": "Plane-wave PAW DFT in VASP 6.6.1, in r²SCAN, HSE06 and PBEsol, all on that one structure, with a cutoff of 450 eV, real-space projectors, Gaussian smearing of 0.05 eV, the Γ point, and the Coulomb kernel cut off across the vacuum. The PAW files are N_GW, O, Si_GW and H. Each energy is the difference of two self-consistent total energies, with and without the hole (ΔSCF). The hole is spherical and has no spin, and the rest of the core is frozen. The runs have no spin. The electron leaves the slab. Our own classical correction turns the thin slab, with a hole in every cell, into a thick solid with one hole. It treats the hole as a charge in a layered dielectric (after Komsa and Pasquarello, Phys. Rev. Lett. 110, 095505, 2013), whose permittivity is the slab's own answer to a field in r²SCAN. With a hole the bands' fillings are held, with few or no empty bands, so VASP's warnings of too few bands and of their order are expected. The energy is minimised until a step gains under 3 meV, or for at most 16 steps (twice, if those still gain over 30), in PBEsol from the ground state's orbitals, and then in each other functional from the last one's. That aims at the state which grows out of the ground state, though where the hole pulls an empty level down, electrons can drift into it. Charges are Bader's, from critic2, and count the hole's own. They're only a rough guide to a shift, since a hole makes its atom's basin swell, and the border between two atoms of one element moves easily. So a species' gain of Bader electrons overstates what the hole draws from the slab, most of all where its atom is bonded to the surface. A bond here is a distance within about 0.4 Å of the sum of two covalent radii.", "scale": "The calculation gives only differences, so each functional is made to match one measured line of each element, which no shift depends on: O 1s at 539.9 eV in H2O gas (as given by Ozaki et al., 2016); N 1s at 405.52 eV in NH3 gas (as given by Jana and Herbert, 2023); Si 2p3/2 at 107.1 eV in SiH4 gas (our estimate from the 107.3 eV that Ozaki et al., 2016 give for Si 2p, which we take for the doublet's centre).", "known_errors": "Our lab check was on OH, water and small molecules on oxides, half of them on TiO₂. r²SCAN missed 14 measured shifts between two lines of one element in one sample by 0.30 eV on average, or 11% of their mean size (HSE06 by 0.31 eV and PBEsol by 0.29 eV), and by 1.1 at most, and had the right sign in 14 of the 14 of 0.2 eV or more. It missed 4 distances between lines of unlike elements by 0.34 eV on average, or 0.16% (HSE06 by 0.26 eV and PBEsol by 0.53 eV), and by 0.5 at most. That met our own marks. It had no case like this one, with such a species on this sort of substrate, so these values' errors may be larger. On the molecules by which we chose the PAW files, r²SCAN's shifts differed on average from those of all-electron PySCF, whose whole core relaxes, by 0.03 eV for O (2%; 8 molecules; 0.05 eV in the final-state part alone), 0.04 eV for N (1%; 8 molecules; 0.02 eV in the final-state part alone) and 0.18 eV for Si (7%; 6 molecules; 0.11 eV in the final-state part alone). In tests on a few insulators and semiconductors, a line moved by 0.03 eV on average and 0.16 at most with the holes twice as far apart, at the same coverage (21 holes, in PBEsol); by 0.03 eV on average and 0.10 at most with a thicker slab (9 holes, in PBEsol); by 0.01 eV on average and 0.08 at most with a finer k-mesh (15 holes, in PBEsol); by 0.03 eV on average and 0.13 at most with a cutoff of 600 eV and exact projectors (9 holes, in r²SCAN). Between our thin slabs of one compound, the distance of the substrate's own lines from each other varies by up to about 0.4 eV (0.7 in SrTiO₃). No shift of a surface species from a free molecule was checked against measurements, and such a one also has the error of the face's vacuum level. The lines are for this coverage, and include the field of the species in the other cells. In three PBEsol tests outside metals, a quarter of the coverage moved a line by 0.14 to 0.37 eV, or 14 to 27% of the species' change to the vacuum level. A line also depends on its structure: bonds 0.02 Å shorter moved one molecule's Hf 4f by 0.22 eV.", "substrate": {"about": "Its own lines are of a hole on one atom near the clean slab's middle, which is only 5 Å under its outermost atoms, moved by their initial-state shifts to the mean of that element's atoms there.", "binding_energy_eV": {"Si 2p3/2": {"r²SCAN": 106.66, "HSE06": 106.7, "PBEsol": 106.46}, "N 1s": {"r²SCAN": 402.2, "HSE06": 402.26, "PBEsol": 402.29}, "O 1s": {"r²SCAN": 536.35, "HSE06": 536.32, "PBEsol": 536.35}}, "standard_deviation_of_those_atoms'_levels_in_r²SCAN_eV": {"Si": 0.25, "N": 0.28, "O": 0.31}, "electronic_permittivity_in_the_slab's_middle_in_r²SCAN": 3.3, "change_of_the_vacuum_level_from_the_clean_face's_in_r²SCAN_eV": 0.09}, "lines": [{"line": "O 1s", "atom": "O1", "which_is": "O, bonded to N and Si of the surface", "atoms_like_it_with_itself": 1, "bond_lengths_ang": {"surface N": [1.49], "surface Si": [1.67]}, "height_over_the_clean_face's_outermost_heavy_atom_ang": -1.5, "binding_energy_eV": {"r²SCAN": 537.09, "HSE06": 537.14, "PBEsol": 537.14}, "shifts": [{"from": "the substrate's own line", "eV": {"r²SCAN": 0.74, "HSE06": 0.82, "PBEsol": 0.8}, "initial-state_part_in_r²SCAN_eV": 0.84, "final-state_part_in_r²SCAN_eV": -0.1}, {"from": "free H2O's O bonded to 2 H", "eV": {"r²SCAN": -2.81, "HSE06": -2.76, "PBEsol": -2.76}, "initial-state_part_in_r²SCAN_eV": 0.6, "final-state_part_in_r²SCAN_eV": -3.41}], "in_r²SCAN": {"bader_charge_without_and_with_the_hole_e": [-1.01, -0.6], "species'_gain_of_bader_electrons_with_the_hole": 0.59, "correction_for_the_hole's_images_already_included_eV": 2.48}}, {"line": "N 1s", "atom": "N2", "which_is": "surface N bonded to 2 Si, and to O of the species", "atoms_like_it_with_itself": 1, "bond_lengths_ang": {"Si": [1.72, 1.77], "species O": [1.49]}, "height_over_the_clean_face's_outermost_heavy_atom_ang": -2.8, "binding_energy_eV": {"r²SCAN": 403.61, "HSE06": 403.77, "PBEsol": 403.68}, "shifts": [{"from": "the substrate's own line", "eV": {"r²SCAN": 1.41, "HSE06": 1.51, "PBEsol": 1.39}, "initial-state_part_in_r²SCAN_eV": 1.36, "final-state_part_in_r²SCAN_eV": 0.05}], "in_r²SCAN": {"bader_charge_without_and_with_the_hole_e": [-1.37, -1.07], "correction_for_the_hole's_images_already_included_eV": 2.45}}, {"line": "Si 2p3/2", "atom": "Si3", "which_is": "surface Si bonded to O and 2 N, and to O of the species", "atoms_like_it_with_itself": 1, "bond_lengths_ang": {"O": [1.63], "N": [1.67, 1.75], "species O": [1.67]}, "height_over_the_clean_face's_outermost_heavy_atom_ang": -1.9, "binding_energy_eV": {"r²SCAN": 106.93, "HSE06": 106.97, "PBEsol": 106.73}, "shifts": [{"from": "the substrate's own line", "eV": {"r²SCAN": 0.27, "HSE06": 0.27, "PBEsol": 0.26}, "initial-state_part_in_r²SCAN_eV": 0.02, "final-state_part_in_r²SCAN_eV": 0.25}], "in_r²SCAN": {"bader_charge_without_and_with_the_hole_e": [3.14, 3.23], "correction_for_the_hole's_images_already_included_eV": 2.51}}], "agreement_of_the_functionals": {"shifts_whose_sign_they_agree_on": 4, "shifts_whose_sign_they_disagree_on": 0, "their_mean_span": "0.06 eV, or 5% of the shifts' mean size"}, "clean_face's_top_atoms'_binding_energies_in_r²SCAN_eV": ["O bonded to H and Si, 1.0 Å deep: 537.09", "O bonded to H and Si, 0.4 Å deep: 537.96", "N bonded to H and 2 Si, 1.9 Å deep: 402.54", "N bonded to H and 2 Si, 1.5 Å deep: 403.23", "Si bonded to O and 3 N, 3.4 Å deep: 106.54", "Si bonded to O and 3 N, 2.1 Å deep: 107.15", "N bonded to 2 H and Si, 0.0 Å deep: 403.89", "Si bonded to 4 N, 2.6 Å deep: 106.60", "Si bonded to 4 N, 3.4 Å deep: 106.84", "Si bonded to 3 O and N, 1.8 Å deep: 107.29", "N bonded to 3 Si, 2.8 Å deep: 402.23", "O bonded to 2 Si, 2.8 Å deep: 536.64"], "structure": {"about": "In Å, with z along the outward normal. The atoms with lines are numbered, and the rest of the species and the slab's nearest atoms follow.", "cell_ang": [[10.922, 0.0, 0.0], [0.068, 10.791, 0.0], [0.0, 0.0, 22.0]], "atoms": ["O1 0.00 0.00 0.00", "N2 -0.45 0.63 -1.28", "Si3 0.84 -1.39 -0.40", "O -0.31 -2.46 -0.81", "N 1.69 -1.98 0.92", "Si 0.80 0.42 -2.44", "N 1.81 -0.82 -1.74", "Si -0.80 2.31 -0.84", "H 0.56 1.93 0.83", "H 1.27 -2.67 1.52", "H 2.51 -1.53 1.31", "O 0.17 2.71 0.42", "N 1.62 1.94 -2.54", "N -2.46 2.41 -0.53", "N -0.60 3.39 -2.19", "H -2.93 1.63 -0.08", "N 0.33 0.33 -4.10", "Si -1.17 -3.69 -0.19", "Si 3.59 -0.88 -1.83", "H 4.14 -2.30 -0.06", "O -2.41 -0.08 -4.04", "Si 0.76 3.23 -3.23", "N -0.86 -3.80 1.49", "N 4.40 -1.39 -0.41"]}, "run_times": ["the ground state of a slab in VASP, in PBEsol and then r²SCAN and then HSE06, with its answer to a field (116 atoms): 546 s on 16 vCPUs (AMD EPYC).", "a core hole of a slab in VASP, in PBEsol and then r²SCAN and then HSE06, 3 runs (116 atoms): 544 to 1,056 s each on 16 vCPUs (AMD EPYC)."]}